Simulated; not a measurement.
{"formula": "C7H6BrN3O", "space_group": "P-1", "property": "band gap", "method": {"name": "HSE06, without phonons or spin–orbit coupling, but for the values that name the coupling", "program": "dft", "known_error": ""}, "notes": ["HSE06's band edges were sought on its k-mesh, at points where the ground state's bands lie at or near their edges, and where its own levels pointed to a narrower gap. So a place that symmetry doesn't fix is usually taken from those bands, and is only rough.", "Coordinates of k are in the reciprocal axes of the conventional cell."], "structure": {"cell": {"a": 4.322, "b": 9.426, "c": 10.265, "alpha": 115.71, "beta": 95.29, "gamma": 90.12}, "sites": [["C", "2i", 0.0424, 0.3838, 0.1599], ["C", "2i", 0.0472, 0.4867, 0.7175], ["C", "2i", 0.0819, 0.8061, 0.3976], ["C", "2i", 0.0697, 0.7654, 0.8706], ["C", "2i", 0.2637, 0.7727, 0.772], ["C", "2i", 0.2785, 0.6031, 0.1742], ["C", "2i", 0.3433, 0.6383, 0.6543], ["H", "2i", 0.0098, 0.8689, 0.9636], ["H", "2i", -0.0309, 0.8022, 0.4867], ["H", "2i", 0.0526, 0.1254, 0.6483], ["H", "2i", 0.3157, 0.8602, 0.4378], ["H", "2i", 0.3531, 0.3813, 0.0041], ["H", "2i", 0.4988, 0.646, 0.5801], ["O", "2i", 0.4418, 0.6941, 0.1489], ["N", "2i", 0.1007, 0.6461, 0.2888], ["N", "2i", 0.2398, 0.4423, 0.0954], ["N", "2i", 0.2365, 0.4928, 0.6268], ["Br", "2i", 0.4242, 0.9721, 0.7981]], "relaxed_in": "r²SCAN+rVV10", "starting_structure": "a measured one from the Crystallography Open Database"}, "values": {"band_gap_eV": 3.85, "gap_type": "indirect", "valence_top_at": "zone-boundary point k = (0.5, 0, −0.5)", "conduction_bottom_at": "zone-boundary point k = (0.5, 0, 0)", "least_direct_gap_eV": 3.91, "least_direct_gap_at": "near k = (0.49, 0.02, −0.16)", "band_gap_with_spin_orbit_eV": 3.85}, "ground_state": {"method": "r²SCAN+rVV10", "program": "dft", "energy_above_hull_meV_per_atom": 230, "band_gap_eV": 3.1, "magnetic_order": "none"}, "notes_on_the_results": {"notes": ["Spin–orbit coupling doesn't change the gap in r²SCAN on this structure, and so is taken not to change HSE06's.", "The remaining notes are on the crystal's structure and ground state.", "Its volume ends 6% smaller than in the measured structure from which it began. The calculation leaves out thermal and zero-point expansion."]}, "run_times": {"this_property": ["HSE06 single point with band energies (36 atoms, 20 k-points, bands at 7 k-points): 14 s on 16 vCPUs (AMD EPYC).", "r²SCAN single point, 2 runs (36 atoms): 6 s (36 k-points) and 12 s (120 k-points) on 16 vCPUs (AMD EPYC).", "r²SCAN single point with band energies, 3 runs (36 atoms, 36 k-points): from 5 s (bands at 15 k-points) to 16 s (bands at 73 k-points) on 16 vCPUs (AMD EPYC), summing to 31 s.", "r²SCAN+SOC single point with band energies (36 atoms, 36 k-points, with a search for the band edges over many further k-points): 20 s on 16 vCPUs (AMD EPYC).", "Together these used 22 vCPU-minutes.", "Of these, the runs added for a study of the band edges with spin–orbit coupling (methods run: r²SCAN, r²SCAN+SOC) used 18 vCPU-minutes.", "A calculation may also rest on runs that weren't added for it."]}}